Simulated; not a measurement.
{"formula": "SrCaZn2As3", "space_group": "C2/m", "property": "effective masses", "method": {"name": "r²SCAN without spin–orbit coupling or phonons, as the bare bands' conductivity masses, averaged over each edge's carriers at 300 K", "program": "The DFT code and BoltzTraP2 26.3.1", "known_error": "In our tests against HSE06 with spin–orbit coupling, r²SCAN's mean masses were 8% off for the electrons of 12 semiconductors and 13% off for the holes of nine, which were mostly too light."}, "notes": ["A carrier's mass is the harmonic mean over directions.", "The distance to the next band is the least at one k-point, among the states within 0.1 eV of the edge.", "Coordinates of k are in the reciprocal axes of the conventional cell."], "values": {"electron_mass_mₑ": 0.33, "electron_masses_by_direction_mₑ": {"along b": 0.21, "at 2° from the normal to the ab plane": 0.27, "at 2° from a": 1.3}, "electron_density_of_states_mass_mₑ": 0.63, "effective_density_of_conduction_states_at_300_K_per_cm3": 1.2e+19, "conduction_bottom_at": "near k = (0.12, 0, 0.25)", "distance_to_the_next_conduction_band_eV": 0.11, "hole_mass_mₑ": 0.43, "hole_masses_by_direction_mₑ": {"along b": 0.2, "at 13° from the normal to the ab plane": 0.61, "at 13° from a": 4.0}, "hole_density_of_states_mass_mₑ": 1.1, "effective_density_of_valence_states_at_300_K_per_cm3": 2.8e+19, "valence_top_at": "near k = (0.34, 0, 0.24)", "distance_to_the_next_valence_band_eV": 0.29}, "structure": {"cell": {"a": 15.886, "b": 4.252, "c": 11.813, "beta": 126.95}, "sites": [["Sr", "4i", 0.1065, 0, 0.449], ["Ca", "4i", 0.2332, 0, 0.8364], ["Zn", "4i", 0.0883, 0, 0.1475], ["Zn", "4i", 0.4571, 0, 0.1833], ["As", "4i", 0.1177, 0, 0.9623], ["As", "4i", 0.3488, 0, 0.7087], ["As", "4i", 0.4206, 0, 0.3712]], "relaxed_in": "r²SCAN", "starting_structure": "a calculated one, made by putting other elements into a structure from the Materials Project or the Crystallography Open Database and relaxing it with the learned potential PET-OMat"}, "ground_state": {"method": "r²SCAN", "program": "dft", "energy_above_hull_meV_per_atom": 3, "magnetic_order": "none"}, "notes_on_the_results": {"notes": ["The remaining notes are on the crystal's structure and ground state.", "At its size, the gap in r²SCAN is typically 20 to 40% too narrow, by our tests, and can be under half the real one."]}, "run_times": {"this_property": ["r²SCAN single point with band energies, 6 runs (14 atoms, 81 k-points): from 13 s (bands at 55 k-points) to 24 s (bands at 320 k-points) on 16 vCPUs (AMD EPYC), summing to 1.9 min.", "r²SCAN single point with band energies (14 atoms, 81 k-points, bands at 2 k-points): 19 s on 4 vCPUs (AMD EPYC).", "BoltzTraP2, band interpolation and Boltzmann transport (14 atoms, 4 bands, 648 irreducible k-points): 22 s on 4 vCPUs (Intel Xeon).", "Together these used 33 vCPU-minutes."]}}